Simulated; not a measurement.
{"formula": "LaYUO6", "space_group": "P-31c", "property": "orbital make-up of the electronic states", "method": {"name": "r²SCAN, with Löwdin's projections of the states", "program": "our DFT code", "known_error": "In our tests on 61 crystals, our DFT code and VASP agreed within 0.05 eV on a centre and 1 point on a share nine times in ten, but another choice of orbitals often changes a share by 10 to 60% of itself, and typically moves a centre by 0.1 eV, or by 0.3 for an early metal's d and 0.7 for a metal's p."}, "notes": ["Our DFT code projects the states on free atoms' orbitals, made orthogonal by Löwdin's method, and our own script averages over energy, so counts and shares are approximate.", "A shell's centre is the mean energy of the middle 80% of its filled states, over all its element's atoms, and its marks are the means around their 10% and 90% points. Its count includes its share of the bonds, so a formally empty shell has one too.", "What a shell has below the lowest energy that is counted, as in the 2s bands of N, O and F, is left out, so its count can be short.", "Energies are from the valence-band top, and states are counted down to −12 eV. A shell may have gaps between its marks, so its centre is a mean and needn't be a level. Weight in a distant band can pull a mark far out, and the centre too.", "In reality the 5f states of U are much changed by spin–orbit coupling and by correlation, which are left out, so their figures are only a rough guide.", "The shares of the highest filled and the lowest empty state are means over any states that are degenerate with them. Those within 0.3 eV can differ, since a flatter band nearby can outweigh that state.", "The rest of the states lies in shells that aren't named, such as most elements' outer s, or in no orbital, as between the atoms. Most metals' empty p shells aren't projected on, so their neighbours' counts and shares take in part of that weight.", "The d shells of La, Y and U are wide enough to take in part of the neighbours' states, so their weight in the filled states can be too high.", "The f shell of La is empty in the free atom, so its count is mixed in from other states, and its weight in the filled states depends much on the projection.", "The remaining notes are on the crystal's structure and ground state.", "Where empty 5f levels set the gap, that in r²SCAN can be far narrower than a hybrid functional's, and we haven't tested it against measurement.", "With spin–orbit coupling a gap in r²SCAN is usually too narrow, so it needn't be nearer the real one than the gap without."], "values": {"filled_shells": {"La 5d": {"electrons_per_atom": 1.0, "centre_eV": -2.33, "lower_mark_eV": -3.4, "upper_mark_eV": -0.7}, "La 4f": {"electrons_per_atom": 0.2, "centre_eV": -1.38, "lower_mark_eV": -2.7, "upper_mark_eV": -0.4}, "Y 4d": {"electrons_per_atom": 1.1, "centre_eV": -2.21, "lower_mark_eV": -3.3, "upper_mark_eV": -0.7}, "U 6d": {"electrons_per_atom": 1.7, "centre_eV": -2.96, "lower_mark_eV": -3.4, "upper_mark_eV": -1.9}, "U 5f": {"electrons_per_atom": 2.4, "centre_eV": -1.63, "lower_mark_eV": -2.5, "upper_mark_eV": -0.5}, "O 2p": {"electrons_per_atom": 4.7, "centre_eV": -1.78, "lower_mark_eV": -3.2, "upper_mark_eV": -0.5}}, "shares_within_0.3_eV_of_the_valence_band_top_percent": {"O 2p": 85, "U 5f": 5, "La 5d": 1, "La 4f": 1, "Y 4d": 1, "the rest": 7}, "shares_within_0.3_eV_of_the_conduction_band_bottom_percent": {"U 5f": 98, "O 2p": 1}, "shares_of_the_highest_filled_state_percent": {"O 2p": 93, "U 5f": 2, "the rest": 5}, "shares_of_the_lowest_empty_state_percent": {"U 5f": 97, "O 2p": 2, "La 5d": 1, "Y 4d": 1}}, "structure": {"cell": {"a": 5.822, "c": 9.788}, "sites": [["La", "2b", 0, 0, 0], ["Y", "2c", "1/3", "2/3", 0.25], ["U", "2d", "2/3", "1/3", 0.25], ["O", "12i", 0.0225, 0.3665, 0.6385]], "relaxed_in": "r²SCAN", "starting_structure": "a calculated one from the Alexandria database"}, "ground_state": {"method": "r²SCAN", "program": "our DFT code", "energy_above_hull_meV_per_atom": 108, "magnetic_order": "none"}, "run_times": {"this_property": ["Our DFT code, r²SCAN single point with density of states (18 atoms, 75 k-points, 726-point k-mesh for the density of states): 36 s on 16 vCPUs (Intel Xeon)."]}}